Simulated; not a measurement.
{"formula": "NiTi3Te6", "space_group": "R-3", "property": "relaxed structure and formation energy", "method": {"name": "r²SCAN", "program": "dft", "known_error": "On magnetic metals in our tests, it missed measured formation enthalpies by 0.08 eV per atom and volumes by 2% on average. Its competing phases and elements may have used any of our builds. Put on one zero, their energies agreed within 0.13 meV per atom in nine of ten, but about one magnetic run in fifty ended in another state."}, "notes": ["A learned potential took the relaxation's first steps, and DFT finished it. No distortion of lower symmetry was looked for, except any that an order of spins or orbitals brings, so the crystal may be unstable against one.", "The values with spin–orbit coupling rest on a further run, with no atom moved and the spins started along c. All the others leave it out.", "The hull is built from a list of measured and predicted phases of these elements, in the same method. Most of those were relaxed by a learned potential and then loosely by DFT, which in a few left the potential's cell as it was.", "In our tests the cohesive energies of 22 transition metals missed by 0.4 eV per atom on average, and a compound carries its elements' errors in proportion.", "The states at the Fermi level are averaged over about 0.1 eV.", "A label such as Ti1 counts that element's sites, in the structure's order.", "r²SCAN can give a metal moments that are too large, or that the real one lacks, and can choose the wrong order."], "values": {"formation_energy_eV_per_atom": -0.702, "energy_above_hull_meV_per_atom": 63, "cohesive_energy_eV_per_atom": 3.93, "band_gap_eV": 0.0, "states_at_fermi_level_per_eV_per_atom": 0.44, "unenhanced_sommerfeld_coefficient_mJ_per_K2_per_mol_of_atoms": 1.04, "density_g_per_cm3": 6.53, "volume_Å3_per_atom": 24.6, "magnetic_order": "ferrimagnetic", "kind_of_order_is_decided_in_this_method": true, "net_moment_μB_per_formula_unit": 0.15, "formation_energy_with_spin_orbit_eV_per_atom": -0.697, "band_gap_with_spin_orbit_eV": 0.0, "states_at_fermi_level_with_spin_orbit_per_eV_per_atom": 0.42, "dimensions_of_bonding": 3, "is_polar": false, "nearest_neighbours_Å": {"Ni–Te": 2.7, "Ti–Te": 2.78}, "neighbours": {"Ni": "6 Te at 2.70 Å [NiTe₆ octahedron]", "Ti1": "6 Te at 2.78 Å [TiTe₆ octahedron]", "Ti2": "6 Te (3 at 2.78 and 3 at 2.79 Å) [TiTe₆ octahedron]", "Te": "1 Ni at 2.70 Å and 3 Ti (2 at 2.78 and 1 at 2.79 Å)"}, "shortest_distances_of_other_pairs_Å": {"Ni–Ti": 3.18, "Ti–Ti": 3.85}, "lowest_mixture_of_other_formulas": [{"formula": "TiTe2", "space_group": "P-3m1", "share_of_atoms": 0.6, "formation_energy_eV_per_atom": -0.826, "structure_is_from": "the Materials Project"}, {"formula": "NiTiTe2", "space_group": "Pmna", "share_of_atoms": 0.4, "formation_energy_eV_per_atom": -0.673, "structure_is_from": "OQMD"}], "energy_above_that_mixture_meV_per_atom": 63}, "structure": {"cell": {"a": 6.663, "c": 19.194}, "sites": [["Ni", "3a", 0, 0, 0], ["Ti", "3b", 0, 0, 0.5], ["Ti", "6c", 0, 0, 0.1657], ["Te", "18f", 0.0002, 0.3351, 0.9206]], "relaxed_in": "r²SCAN", "before_relaxation": {"source": "a calculated one from the Open Quantum Materials Database", "space_group": "R-3", "cell": {"a": 6.591, "c": 19.094}, "sites": [["Ni", "3a", 0, 0, 0], ["Ti", "3b", 0, 0, 0.5], ["Ti", "6c", 0, 0, 0.1642], ["Te", "18f", 0.0012, 0.3403, 0.9224]]}}, "notes_on_the_results": {"notes": ["Through its 6 Te, Ni shares faces with 2 Ti, and corners with 12 Ti. Through its 6 Te, Ti1 shares edges with 6 Ti, and corners with 6 Ni. Through its 6 Te, Ti2 shares a face with 1 Ni, edges with 6 Ti, and corners with 3 Ni.", "The formation energy is relative to ferromagnetic fcc Ni, ω-Ti (lower in r²SCAN than its usual form) and trigonal Te.", "Another structure of this formula, one built by analogy with a form of NiTi₃S₆, in space group P-31c, lies 1 meV per atom above the crystal, which counts as a tie, and its volume is about 2% smaller.", "The relaxed crystal is itself among the listed phases, one built by analogy with a form of NiTi₃S₆."]}, "run_times": {"relaxation_and_ground_state": ["The learned potential PET-OMat, first guess at the structure, which DFT may not use (10 atoms): 11 s on 4 vCPUs (AMD EPYC).", "r²SCAN single point (10 atoms, 50 k-points, spin-polarised): 42 s on 4 vCPUs (AMD EPYC).", "r²SCAN relaxation (10 atoms, 196 k-points, spin-polarised, 7 steps): 25 s on 16 vCPUs (AMD EPYC).", "r²SCAN single point (10 atoms, 162 k-points, light settings): 14 s on 4 vCPUs (AMD EPYC).", "r²SCAN single point, 14 runs (spin-polarised): from 8 s (10 atoms, 162 k-points, light settings) to 36 s (20 atoms, 100 k-points, light settings) on 16 vCPUs (AMD EPYC), summing to 4.3 min.", "r²SCAN single point with band energies (10 atoms, 432 k-points, bands at 138 k-points, spin-polarised): 32 s on 16 vCPUs (AMD EPYC).", "r²SCAN single point with density of states (10 atoms, 98 k-points, 784-point k-mesh for the density of states, spin-polarised): 23 s on 16 vCPUs (AMD EPYC).", "r²SCAN+SOC single point with density of states (10 atoms, 98 k-points, 784-point k-mesh for the density of states): 59 s on 16 vCPUs (AMD EPYC).", "Together these used 1.8 vCPU-hours."]}}